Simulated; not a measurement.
{"what": "The least recoil energy that knocks SiI off a surface, as in sputtering and in the ion step of plasma atomic layer etching", "surface": "Si(111), with one H on each top Si atom, then modified (H replaced by I: 3 in the cell, or 2.6 per nm²)", "kick": "It's given to the group SiI, led by its Si, along the outward normal. All its atoms get the same velocity, whereas a real collision usually hits one. Of a recoil of the Si alone, only 18% would be the motion of the group as a whole, so its threshold could be quite different.", "series": "Other records change the material, its ending, the modifier, its coverage, the kicked atoms or the angle.", "method": "Born–Oppenheimer molecular dynamics in plane-wave PAW DFT, with r²SCAN in VASP, a cutoff of 400 eV and no dipole correction. It has a shifted 2×2 mesh, Gaussian smearing of 0.08 eV, whose free energy it follows, and the PAW files H, I and Si.", "search": "The kicked atoms are given one common velocity, and the rest start still, at 0 K. Velocity Verlet moves them on VASP's forces, with no thermostat and a time step that keeps each move under about 0.1 Å. As bonds stretch, the electrons are solved again from spin-polarised starts, and a lower state is taken. A trial near the threshold then goes back to about where that state became the lower. The energy that it still gains is added to the outward motion of the kicked atoms and their ligands. A trial ends once the leading atom has turned back, or has come clear, with whatever it carries, by 2.5 Å more than the covalent radii's sum and at least 4 Å, or by 0.8 Å less once it's over the whole slab and pulled by under 0.2 eV/Å. One that does neither in 1.6 ps or 700 steps, or that nears the slab's next image, counts as not leaving. One that is clear counts as leaving if it has energy to spare. That is its kinetic energy along the normal, less the binding that remains and the numerical drift of the total energy, of which a hot molecule, or one with atoms that weren't kicked, is charged only its rise's share. The binding comes from the slab and the fragment calculated apart, each neutral and as it stands. Kicks are tried until one that takes it off and one that doesn't lie within 6%. That assumes that a stronger kick never does less, which can fail where the atom runs into others or can take them with it. Where that seemed likely, a weaker kick was tried too.", "limits": "This is one site and one direction, and counts only the first flight. What leaves is taken to be neutral, and the electrons stay in their lowest state that was found. Their total spin is free to change, which a real flight may be too quick for, and would then cost more. There are no vibrations, which would spread the threshold, and no spin–orbit coupling, which would lower it for a heavy open-shell atom. It isn't the ion energy at which sputtering begins, since an ion passes on only part of its energy, and that has to be turned outwards.", "check_against_measurements": "Three thresholds in r²SCAN were checked against electron-beam damage. A threshold's largest part is the energy to free an atom, which was checked by 24 elements' cohesive energies, without zero-point or spin–orbit terms. In r²SCAN those are a mean of 0.36 eV (6%) off, and the differences between elements 0.51 eV (25%), of which 94% have the right sign. The three thresholds meet the marks that were set beforehand, but those differences miss theirs, of 20%, so a comparison between elemental solids is rough. Si's own cohesive energy is 4.67 eV, 0.2% over its sublimation enthalpy at 298 K (CODATA, 1989). Its bonds to other elements weren't checked.", "slab": "H₁₅I₃Si₅₄, over 115 Å². The slab was cut from the bulk crystal, with 3 bilayers and an H-capped back. The lowest bilayer and its H are held. The modified layer is the lowest, in r²SCAN+rVV10 in our DFT code, of those that learned potentials proposed after 7,043 trial structures. A plasma leaves a layer that is less ordered, and often thicker. Its lattice is r²SCAN+rVV10's, from our DFT code. Its free atoms were relaxed in r²SCAN in VASP, to a largest force of 0.04 eV/Å.", "threshold_in_r²SCAN": {"eV": 28.4, "between_eV": [27.58, 29.13], "found": "as the middle of those two kicks, to within 2.7%", "the_Si_leaves_just_above_it_as": "Si"}, "doubts": ["Some of these results are doubtful; see the notes after them."], "the_kicked_atoms": {"about": "In r²SCAN, before the kick. Bonds are judged by distance, up to 1.25 times the covalent radii's sum, but none is counted between a compound's cations, and only one for an H on a non-metal. Bader's charges scatter by about 0.1 e between like atoms, and divide a bond between the host's own atoms unreliably.", "kicked_mass_Da": 155.0, "depth_of_the_Si_under_the_highest_atom_Å": 2.48, "bonds_to_the_rest_Å": {"Si–Si": [2.34, 2.34, 2.35]}, "bonds_within_the_group_Å": {"Si–I": [2.48]}, "Bader_charges_e": {"the_kicked_Si": 0.2, "the_whole_group": -0.32, "mean_of_the_atoms_that_hold_it": {"Si": 0.04}}, "the_slab's_gap_on_these_k_points_eV": 1.46}, "frozen_removal_energy": {"about": "The energy to take the kicked atoms far away with every atom frozen, theirs and the slab's, as single points on the r²SCAN structure. The slab and the free atoms are each neutral, and each the lowest that a few starting spins led to. The other methods start from r²SCAN's electronic states, and only rVV10 has long-range dispersion. Nothing relaxes, so it's more than a desorption energy.", "eV": {"r²SCAN": 6.32, "r²SCAN+rVV10": 6.62, "PBEsol": 6.17, "RPBE": 5.31, "HSE06": 6.44}, "the_methods": "agree that it costs energy", "spread_eV": 1.31, "spread_%_of_r²SCAN's": 20.8, "moments_in_r²SCAN_μB": {"free SiI": 1, "the slab that is left": 0.0}, "note": "A level of the slab's is partly filled, by the smearing or at only some k-points, so its moment isn't an isolated vacancy's."}, "trials_in_r²SCAN": [{"kick_eV": 9.141, "outcome": "the Si turned back", "kicked_atoms_that_tore_off_the_Si": ["I"], "others_that_flew_clear_and_were_taken_out": ["I, with 4.18 eV along the normal"], "after_fs": 109, "steps_calculated": 50, "highest_rise_of_the_group's_centre_Å": 2.13, "gained_by_changes_of_spin_state_eV": 0.03, "drift_of_the_total_energy_%_of_the_kick": 0.5}, {"kick_eV": 11.43, "outcome": "the Si turned back", "kicked_atoms_that_tore_off_the_Si": ["I"], "others_that_flew_clear_and_were_taken_out": ["I, with 6.13 eV along the normal"], "after_fs": 93, "steps_calculated": 45, "highest_rise_of_the_group's_centre_Å": 2.2, "gained_by_changes_of_spin_state_eV": 0.03, "drift_of_the_total_energy_%_of_the_kick": 0.4}, {"kick_eV": 14.29, "outcome": "the Si turned back", "kicked_atoms_that_tore_off_the_Si": ["I"], "others_that_flew_clear_and_were_taken_out": ["I, with 8.55 eV along the normal"], "after_fs": 82, "steps_calculated": 38, "highest_rise_of_the_group's_centre_Å": 2.36, "gained_by_changes_of_spin_state_eV": 0.02, "drift_of_the_total_energy_%_of_the_kick": 0.3}, {"kick_eV": 22.15, "outcome": "the Si turned back", "kicked_atoms_that_tore_off_the_Si": ["I"], "others_that_flew_clear_and_were_taken_out": ["I, with 14.92 eV along the normal"], "after_fs": 68, "steps_calculated": 42, "highest_rise_of_the_group's_centre_Å": 2.94, "gained_by_changes_of_spin_state_eV": 0.02, "drift_of_the_total_energy_%_of_the_kick": 0.2}, {"kick_eV": 27.58, "outcome": "the Si turned back", "kicked_atoms_that_tore_off_the_Si": ["I"], "others_that_flew_clear_and_were_taken_out": ["I, with 18.01 eV along the normal"], "after_fs": 88, "steps_calculated": 54, "highest_rise_of_the_group's_centre_Å": 3.5, "gained_by_changes_of_spin_state_eV": 0.03, "drift_of_the_total_energy_%_of_the_kick": 0.2}, {"kick_eV": 29.13, "outcome": "Si leaves", "kicked_atoms_that_tore_off_the_Si": ["I"], "others_that_flew_clear_and_were_taken_out": ["I, with 18.27 eV along the normal"], "after_fs": 136, "steps_calculated": 79, "highest_rise_of_the_group's_centre_Å": 3.85, "kinetic_energy_along_the_normal_eV": 0.29, "binding_that_remains_eV": 0.12, "spare_eV": 0.12, "gained_by_changes_of_spin_state_eV": 0.01, "drift_of_the_total_energy_%_of_the_kick": 0.2}, {"kick_eV": 30.77, "outcome": "SiI leaves, and is so stretched that it may come apart", "kicked_atoms_that_tore_off_the_Si": ["I"], "after_fs": 105, "steps_calculated": 67, "highest_rise_of_the_group's_centre_Å": 4.3, "kinetic_energy_along_the_normal_eV": 19.95, "binding_that_remains_eV": 0.12, "spare_eV": 19.76, "gained_by_changes_of_spin_state_eV": 0.01, "drift_of_the_total_energy_%_of_the_kick": 0.2}, {"kick_eV": 34.33, "outcome": "SiI leaves", "after_fs": 80, "steps_calculated": 66, "highest_rise_of_the_group's_centre_Å": 4.71, "kinetic_energy_along_the_normal_eV": 24.74, "binding_that_remains_eV": 0.14, "spare_eV": 24.54, "gained_by_changes_of_spin_state_eV": 0.06, "drift_of_the_total_energy_%_of_the_kick": 0.2}], "the_slowest_flight_that_left": {"about": "In r²SCAN, after the kick of 29.13 eV. The rise, the kinetic energy and the pull are along the normal, for the centre of mass of the kicked atoms with any ligands that hung on them, less any that have broken away. Their moment is that within the PAW spheres, which hold only part of it.", "columns": ["fs", "rise_Å", "kinetic_energy_eV", "the_cell's_potential_energy_eV", "pull_back_eV_per_Å", "moment_μB"], "rows": [[8.78, 0.53, 28.24, 0.86, 3.27, 0.0], [17.82, 1.05, 26.04, 2.7, 4.73, 0.0], [27.0, 1.56, 23.74, 4.39, 3.68, 0.21], [36.32, 2.06, 22.23, 5.54, 2.64, 0.26], [45.8, 2.55, 21.15, 6.46, 2.06, 0.16], [55.47, 3.04, 20.13, 7.4, 2.07, 0.16], [65.32, 3.53, 19.19, 8.35, 1.75, 0.12]], "hardest_pull_eV_per_Å": 4.77, "at_a_rise_of_Å": 1.22, "as_Si_comes_clear": {"angle_from_the_normal_deg": 5, "kinetic_energy_of_its_sideways_motion_eV": 0.0, "kinetic_energy_of_the_slab_eV": 1.02, "largest_move_of_an_atom_of_the_slab_Å": 0.24}}, "tests_of_the_method": {"The frozen removal energy in r²SCAN on a Γ-centred 3×3 mesh": {"eV": 6.31, "difference_eV": 0.0, "difference_%": 0.0}}, "structure": {"about": "In Å, with atoms counted from 0.", "cell": [[11.531, 0.0, 0.0], [-5.766, 9.986, 0.0], [0.0, 0.0, 25.0]], "symbols": ["Si", "Si", "Si", "Si", "Si", "Si", "Si", "Si", "Si", "Si", "Si", "Si", "Si", "Si", "Si", "Si", "Si", "Si", "H", "H", "H", "H", "H", "H", "H", "H", "H", "Si", "Si", "Si", "Si", "Si", "Si", "Si", "Si", "Si", "Si", "Si", "Si", "Si", "Si", "Si", "Si", "Si", "Si", "Si", "Si", "Si", "Si", "Si", "Si", "Si", "Si", "Si", "Si", "Si", "Si", "Si", "Si", "Si", "Si", "Si", "Si", "H", "H", "I", "I", "H", "H", "H", "H", "I"], "positions": [[1.922, 7.767, 3.496], [5.766, 1.11, 3.496], [3.844, 4.438, 3.496], [5.766, 7.767, 3.496], [9.609, 1.11, 3.496], [7.687, 4.438, 3.496], [-1.922, 7.767, 3.496], [1.922, 1.11, 3.496], [0.0, 4.438, 3.496], [0.0, 6.658, 4.28], [3.844, 0.0, 4.28], [1.922, 3.329, 4.28], [3.844, 6.658, 4.28], [7.687, 0.0, 4.28], [5.766, 3.329, 4.28], [-3.844, 6.658, 4.28], [0.0, 0.0, 4.28], [-1.922, 3.329, 4.28], [1.922, 7.767, 2.0], [5.766, 1.11, 2.0], [3.844, 4.438, 2.0], [5.766, 7.767, 2.0], [9.609, 1.11, 2.0], [7.687, 4.438, 2.0], [-1.922, 7.767, 2.0], [1.922, 1.11, 2.0], [0.0, 4.438, 2.0], [3.844, 6.659, 6.628], [7.685, 0.002, 6.628], [5.765, 3.328, 6.629], [-3.846, 6.659, 6.628], [-5.766, 9.986, 6.628], [-1.921, 3.331, 6.628], [-0.001, 6.657, 6.629], [3.844, 0.002, 6.629], [1.92, 3.331, 6.628], [1.924, 5.549, 7.415], [0.0, 8.876, 7.415], [3.841, 2.221, 7.415], [5.765, 5.547, 7.414], [3.841, 8.879, 7.415], [7.69, 2.221, 7.414], [-1.925, 5.549, 7.415], [-3.842, 8.879, 7.415], [0.0, 2.218, 7.415], [5.764, 5.535, 9.769], [3.83, 8.886, 9.769], [7.699, 2.228, 9.769], [-1.936, 5.557, 9.77], [-3.832, 8.886, 9.769], [-0.001, 2.206, 9.769], [1.934, 5.557, 9.77], [-0.001, 8.864, 9.77], [3.83, 2.228, 9.77], [3.843, 4.44, 10.555], [1.921, 7.768, 10.554], [5.765, 1.111, 10.481], [7.687, 4.44, 10.555], [5.765, 7.768, 10.482], [9.609, 1.111, 10.554], [0.0, 4.44, 10.482], [-1.922, 7.769, 10.555], [1.922, 1.111, 10.554], [7.687, 4.44, 12.044], [1.921, 1.111, 12.043], [0.0, 4.44, 12.964], [5.765, 1.111, 12.962], [9.608, 1.112, 12.043], [3.843, 4.44, 12.044], [1.921, 7.769, 12.044], [-1.922, 7.769, 12.044], [5.765, 7.769, 12.962]], "held_atoms": [0, 1, 2, 3, 4, 5, 6, 7, 8, 9, 10, 11, 12, 13, 14, 15, 16, 17, 18, 19, 20, 21, 22, 23, 24, 25, 26], "kicked_atoms": [56, 66], "direction_of_the_kick": [0, 0, 1], "moves_of_over_0.2_Å_by_the_end_of_the_trial_at_29.13_eV": {"Si 47": [-0.09, -0.02, 0.22], "Si 52": [-0.03, 0.08, 0.22], "Si 53": [0.07, -0.04, 0.21], "Si 56": [-0.12, 0.06, 3.78], "I 66": [0.0, -0.01, 5.65]}}, "notes_on_the_results": {"doubts": ["A kick of 9.141 eV already tears I off the Si, which stays. So the kick that the Si needs doesn't show how strongly it's held."]}, "run_times": ["r²SCAN relaxation in VASP (72 atoms): 270 s on 32 vCPUs (Intel Xeon).", "single point in VASP (r²SCAN), 7 runs (70 to 72 atoms): 57 to 696 s each on 32 vCPUs (AMD EPYC, Intel Xeon).", "single points of a free atom or molecule in VASP, in several spin states (r²SCAN), 4 runs (1 to 2 atoms): 33 to 164 s each on 16 vCPUs (AMD EPYC, Intel Xeon).", "a leg of a r²SCAN trajectory in VASP, 15 runs (72 atoms): 905 to 5,370 s each on 32 vCPUs (AMD EPYC, Intel Xeon).", "single points in VASP (r²SCAN, r²SCAN+rVV10, PBEsol, RPBE), 2 runs (70 to 72 atoms): 103 to 154 s each on 32 vCPUs (AMD EPYC).", "single points of a free atom or molecule in VASP, in several spin states (r²SCAN, r²SCAN+rVV10, PBEsol, RPBE) (2 atoms): 94 s on 16 vCPUs (Intel Xeon).", "r²SCAN single point in VASP, with Bader's charges by critic2 (72 atoms): 119 s on 32 vCPUs (AMD EPYC).", "single points in VASP (r²SCAN, HSE06), 2 runs (70 to 72 atoms): 652 to 951 s each on 32 vCPUs (AMD EPYC, Intel Xeon).", "single points of a free atom or molecule in VASP, in several spin states (r²SCAN, HSE06) (2 atoms): 52 s on 16 vCPUs (AMD EPYC)."]}